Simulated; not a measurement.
{"series": "Guests making the same hops into vacancies of amorphous TiN, in which only the guest changes", "guest": "Pd", "host": "amorphous TiN", "what": "One Pd atom on a site of Ti, hopping into a vacancy of that site's element beside it. A real glass needn't diffuse by vacancies, which can close up, above all when it's warm.", "method": "Plane-wave PAW DFT in our DFT code, in neutral cells at the host's own lattice, with a Gaussian smearing of 0.1 eV and no vibrational terms. r²SCAN relaxed the atoms to about 0.025 eV/Å, and ran climbing-image elastic bands to 0.06, at the one k-point (¼, ¼, ¼) and without the program's default test that a top has only one unstable direction. Its energies are single points with a search for lower electronic states, on a shifted 2×2×2 mesh, with a smooth cutoff centred on 510 eV, and are extrapolated to no smearing. PBEsol and RPBE have the same structures, scaled to the host's volume in that functional, with no relaxation or search of their own, so a very low barrier can come out negative. They start from r²SCAN's state, or for a foreign guest from V to Ni afresh, with a moment on it.", "search": "The learned potential PET-MAD-S 1.6 tried 16 random vacancies, each with up to three of its nearest like atoms. 15 stayed open at both ends of a hop with a barrier, and each took its easiest such hop. r²SCAN ran 8 of them for the host's own atom, and these are among those that it confirmed. So they aren't a fair sample of all its sites, and probably favour that atom over a guest. A guest starts from that atom's band. The potential also relaxed three bowed paths for it, and r²SCAN ran the lowest that went another way, if that was about as low. Other neighbours' hops, and the vacancy's way back round the guest, weren't tried.", "definitions": "The substitution energy is that of exchanging a host atom for the guest, with both elements as reservoirs. It and the binding count from any lower state to which the host relaxed once its atom was put back (host_settled_by_eV). A vacancy's formation energy is against its own element too. The binding is positive where the guest makes the vacancy cheaper to form. The barrier is the path's top over its start. The activation over the host's own atom is the guest's barrier, less that atom's on the same hop and less the binding. An element's reference is its crystal, relaxed in each functional: face-centred cubic Pd (μB an atom: 0.4 in r²SCAN, 0.2 in PBEsol, 0.4 in RPBE, though the real metal is no magnet); hexagonal close-packed Ti. A rate is (kT/h) exp(−barrier/kT), with that prefactor assumed, for a guest that is already at the start. It ignores the hop back, and so is no rate of diffusion. Neighbours lie within 0.45 Å of the sum of the two covalent radii. Charges and volumes are Bader's, and are null where the program warned of unstable basins at or beside the guest, and for Be, whose charges proved erratic. Moments are Hirshfeld's, and in a host that is otherwise no magnet a small one on the cell alone may be an artefact. atoms_near lists those within 3.6 Å of the guest, by their x, y and z from it in Å. band is at the one k-point, and gives each image's distance of the guest from its start in Å, and its energy in eV. Of the other bands, an unfinished one was usually stopped as too high, so its top is no saddle, and one to no well ends under 0.05 eV below its top. band's_warnings are the program's own codes. estimated_change_at_a_relaxed_volume_eV comes from the pressures and the bulk modulus, and isn't included in any value.", "lab_check": "This sort of host hasn't been checked. In metallic glasses, changes between guests in the main method's mean activation over the host's own atom missed those in measured activation energies of diffusion by 105% of their size.", "known_errors": "Sites differ, and one guest's barriers in one host scatter by a median 60% of their mean. A missed path leaves a barrier too high. Twice as many bowed paths from another seed moved 48 barriers by a mean of 0.000 eV (0.0% of their mean size). Going from the one k-point to the mesh moved 1309 barriers of voids and vacancies by a mean of 0.05 eV (5% of their mean size), and a 3×3×3 mesh then moved 16 voids' barriers by a mean of 0.02 eV (1% of their mean size). VASP's r²SCAN, on the same structures, differed from 23 barriers by a mean of 0.005 eV (0.5% of their mean size). The test of a top's order left 13 voids' barriers unchanged, 12 of them in metallic glasses. Three more, in trial cells of nitrides, gave no comparison, as the repeat found a lower start. No larger cell was tried.", "the_host": {"cells": "2 periodic cells with no surface, chosen from four or five for a low energy and no strong Bragg peak, though so small a cell can be partly ordered or demixed. Learned potentials quenched them from the melt (PET-MAD-S 1.6 at about 700 and 2000 K/ps), with springs to keep hot anions from pairing. The learned PET-MAD-S 1.6 annealed each briefly and kept whichever of 340 or more local disturbances, swaps of unlike atoms among them, lowered it, and r²SCAN relaxed it to about zero stress. Such a glass can still settle further, and a deposited film can be more porous, less pure or crystalline.", "atoms_in_a_cell": {"N": 60, "Ti": 60}, "in_r²SCAN_without_spin": {"density_g_cm3": 4.77, "one_cell's_rough_bulk_modulus_GPa": 200, "states_at_the_Fermi_level_per_eV_and_atom": 0.4, "mean_Bader_charges_e": {"N": -1.73, "Ti": 1.73}}}, "over_the_hops": {"on_Ti_sites": {"substitution_energy_eV": {"count": 4, "mean": {"r²SCAN": 3.16, "PBEsol": 3.31, "RPBE": 2.89}, "r²SCAN's_range": [2.64, 3.57], "r²SCAN's_standard_error": 0.22, "methods'_agreement_beyond_0.05_eV": {"on_each_member's_sign": {"agree": 4, "disagree": 0}, "on_each_pair's_order": {"agree": 6, "disagree": 0}}}, "binding_to_the_vacancy_eV": {"count": 3, "mean": {"r²SCAN": -0.39, "PBEsol": -0.34, "RPBE": -0.33}, "r²SCAN's_range": [-0.91, -0.11], "r²SCAN's_standard_error": 0.26, "methods'_agreement_beyond_0.05_eV": {"on_each_member's_sign": {"agree": 2, "disagree": 0, "too_close_to_tell": 1}, "on_each_pair's_order": {"agree": 3, "disagree": 0}}}, "barrier_eV": {"count": 3, "mean": {"r²SCAN": 0.53, "PBEsol": 0.49, "RPBE": 0.44}, "r²SCAN's_range": [0.29, 0.69], "r²SCAN's_standard_error": 0.12, "methods'_agreement_beyond_0.05_eV": {"on_each_member's_sign": {"agree": 3, "disagree": 0}, "on_each_pair's_order": {"agree": 2, "disagree": 0, "too_close_to_tell": 1}}}, "activation_over_the_host's_own_atom_eV": {"count": 3, "mean": {"r²SCAN": -0.55, "PBEsol": -0.71, "RPBE": -0.49}, "r²SCAN's_range": [-0.66, -0.39], "r²SCAN's_standard_error": 0.08, "methods'_agreement_beyond_0.05_eV": {"on_each_member's_sign": {"agree": 3, "disagree": 0}, "on_each_pair's_order": {"agree": 2, "disagree": 0, "too_close_to_tell": 1}}}}}, "hops": [{"hop": 1, "cell": 1, "between_sites_of": "Ti", "no_barrier": "From both sites the guest relaxed to within 1 Å of one place, so it makes no hop between them.", "no_binding": "The guest's places with and without the vacancy are 2.7 Å apart, so the difference between two sites would count as binding.", "doubts": ["At the start, the guest lies over 1 Å from its place in the hop of the host's own atom."], "substitution_energy_eV": {"PBEsol": 3.56, "RPBE": 3.16}, "barrier_of_the_host's_own_atom_eV": {"r²SCAN": 0.94, "PBEsol": 0.95}, "in_r²SCAN": {"with_no_vacancy": {"distance_from_the_site_Å": 0.6, "neighbours": {"N": {"count": 3, "shortest_Å": 2.13, "mean_Å": 2.22}, "Ti": {"count": 7, "shortest_Å": 2.59, "mean_Å": 2.87}}, "charge_e": 0.1, "volume_Å³": 16.3, "moment_μB": 0.0}, "at_the_start": {"neighbours": {"N": {"count": 2, "shortest_Å": 2.17, "mean_Å": 2.18}, "Ti": {"count": 9, "shortest_Å": 2.58, "mean_Å": 2.99}}, "charge_e": -0.49, "volume_Å³": 19.8, "moment_μB": 0.0}}}, {"hop": 2, "cell": 1, "between_sites_of": "Ti", "barrier_eV": {"r²SCAN": 0.29, "PBEsol": 0.21, "RPBE": 0.26}, "end_over_start_eV": {"r²SCAN": 0.09, "PBEsol": 0.16, "RPBE": 0.12}, "substitution_energy_eV": {"r²SCAN": 2.64, "PBEsol": 2.88, "RPBE": 2.38}, "binding_to_the_vacancy_eV": {"r²SCAN": -0.11, "PBEsol": -0.05, "RPBE": -0.04}, "activation_over_the_host's_own_atom_eV": {"r²SCAN": -0.66, "PBEsol": -0.88, "RPBE": -0.51}, "barrier_of_the_host's_own_atom_eV": {"r²SCAN": 1.05, "PBEsol": 1.15, "RPBE": 0.8}, "vacancy's_formation_energy_with_no_guest_eV": {"r²SCAN": 2.95, "PBEsol": 3.41, "RPBE": 2.58}, "log10_of_the_hop's_rate_per_s": {"100 °C": {"r²SCAN": 9.0, "PBEsol": 10.0, "RPBE": 9.4, "spread": 1.0}, "400 °C": {"r²SCAN": 11.0, "PBEsol": 11.6, "RPBE": 11.2, "spread": 0.6}}, "in_r²SCAN": {"with_no_vacancy": {"distance_from_the_site_Å": 0.5, "neighbours": {"N": {"count": 2, "shortest_Å": 2.08, "mean_Å": 2.1}, "Ti": {"count": 9, "shortest_Å": 2.66, "mean_Å": 2.99}}, "charge_e": -0.1, "volume_Å³": 18.1, "moment_μB": 0.0}, "at_the_start": {"neighbours": {"N": {"count": 2, "shortest_Å": 2.03, "mean_Å": 2.08}, "Ti": {"count": 8, "shortest_Å": 2.7, "mean_Å": 3.02}}, "charge_e": -0.01, "volume_Å³": 18.8, "moment_μB": 0.0, "atoms_near": "N 0.88 1.41 -1.18; N 0.19 -1.73 1.23; N -0.70 -1.37 -2.05; Ti 2.08 -1.67 0.41; Ti 1.94 1.83 0.77; N -2.19 1.64 0.62; Ti -1.07 1.36 2.24; Ti -0.98 -2.77 -0.43; Ti 2.53 0.47 -1.63; N -2.67 -1.47 0.32; Ti -1.71 -1.68 1.98; N 1.04 1.42 2.69; N 3.35 -0.09 0.08; Ti 1.15 -1.06 2.98; Ti -0.13 0.13 -3.39; Ti -3.45 0.28 0.82"}, "at_the_top": {"neighbours": {"N": {"count": 3, "shortest_Å": 2.09, "mean_Å": 2.23}, "Ti": {"count": 7, "shortest_Å": 2.83, "mean_Å": 3.11}}, "charge_e": 0.17, "volume_Å³": 19.3, "moment_μB": 0.0, "atoms_near": "N 1.60 1.12 -0.73; N -1.51 1.42 0.93; N -0.01 -1.62 -1.70; N -1.98 -1.71 0.63; N 0.90 -2.00 1.57; Ti -0.40 1.13 2.56; Ti -2.77 0.04 1.13; Ti -0.27 -3.03 -0.09; Ti 0.54 -0.12 -3.09; Ti -1.00 -1.92 2.29; Ti 2.62 1.52 1.15; Ti 2.71 -1.92 0.74; Ti 3.20 0.22 -1.29; N -2.04 -0.24 2.88"}, "moving_most_across_the_top": "the guest", "at_the_end": {"neighbours": {"N": {"count": 3, "shortest_Å": 2.08, "mean_Å": 2.22}, "Ti": {"count": 6, "shortest_Å": 2.53, "mean_Å": 3.04}}, "charge_e": 0.05, "volume_Å³": 20.6, "moment_μB": 0.0}, "jump_Å": 2.66, "neighbours_left_behind": 8, "other_atoms_that_moved_over_1_Å": [], "band": [[0.0, 0.0], [0.4, 0.14], [0.8, 0.3], [1.4, 0.14], [1.6, 0.24], [1.8, 0.16], [2.2, 0.18], [2.7, 0.07]], "moved_with_spin": false, "rise_in_the_cell's_pressure_from_start_to_top_GPa": -0.27, "estimated_change_at_a_relaxed_volume_eV": {"barrier": 0.01}}}, {"hop": 3, "cell": 2, "between_sites_of": "Ti", "doubts": ["Some of these results are doubtful; see the notes after them."], "barrier_eV": {"r²SCAN": 0.69, "PBEsol": 0.64, "RPBE": 0.63}, "end_over_start_eV": {"r²SCAN": 0.69, "PBEsol": 0.64, "RPBE": 0.63}, "substitution_energy_eV": {"r²SCAN": 3.57, "PBEsol": 3.8, "RPBE": 3.31}, "binding_to_the_vacancy_eV": {"r²SCAN": -0.91, "PBEsol": -0.76, "RPBE": -0.74}, "activation_over_the_host's_own_atom_eV": {"r²SCAN": -0.6, "PBEsol": -0.85, "RPBE": -0.55}, "barrier_of_the_host's_own_atom_eV": {"r²SCAN": 2.2, "PBEsol": 2.25, "RPBE": 1.92}, "vacancy's_formation_energy_with_no_guest_eV": {"r²SCAN": 2.98, "PBEsol": 3.53, "RPBE": 2.64}, "log10_of_the_hop's_rate_per_s": {"100 °C": {"r²SCAN": 3.6, "PBEsol": 4.2, "RPBE": 4.4, "spread": 0.8}, "400 °C": {"r²SCAN": 8.0, "PBEsol": 8.3, "RPBE": 8.4, "spread": 0.4}}, "in_r²SCAN": {"with_no_vacancy": {"distance_from_the_site_Å": 0.6, "neighbours": {"N": {"count": 4, "shortest_Å": 1.98, "mean_Å": 2.26}, "Ti": {"count": 8, "shortest_Å": 2.64, "mean_Å": 2.91}}, "charge_e": 0.02, "volume_Å³": 16.4, "moment_μB": 0.0}, "at_the_start": {"neighbours": {"N": {"count": 3, "shortest_Å": 2.04, "mean_Å": 2.13}, "Ti": {"count": 9, "shortest_Å": 2.63, "mean_Å": 3.06}}, "charge_e": 0.15, "volume_Å³": 17.0, "moment_μB": 0.0}, "at_the_top": {"neighbours": {"N": {"count": 5, "shortest_Å": 2.13, "mean_Å": 2.22}, "Ti": {"count": 9, "shortest_Å": 2.82, "mean_Å": 3.04}}, "charge_e": 0.47, "volume_Å³": 14.8, "moment_μB": 0.0}, "moving_most_across_the_top": "the guest", "at_the_end": {"neighbours": {"N": {"count": 5, "shortest_Å": 2.13, "mean_Å": 2.22}, "Ti": {"count": 9, "shortest_Å": 2.82, "mean_Å": 3.04}}, "charge_e": 0.47, "volume_Å³": 14.8, "moment_μB": 0.0}, "jump_Å": 2.41, "neighbours_left_behind": 7, "other_atoms_that_moved_over_1_Å": [], "band": [[0.0, 0.0], [0.1, 0.24], [0.1, 0.1], [0.5, 0.3], [1.0, 0.19], [1.1, 0.24], [1.8, 0.66], [2.4]], "band's_warnings": ["barrier_unreliable"], "moved_with_spin": false, "rise_in_the_cell's_pressure_from_start_to_top_GPa": 0.27, "estimated_change_at_a_relaxed_volume_eV": {"barrier": -0.01}}, "notes_on_the_results": {"doubts": ["The end lies under 0.05 eV below the top, on the band or in the single points, so the guest may fall straight back."]}}, {"hop": 4, "cell": 2, "between_sites_of": "Ti", "barrier_eV": {"r²SCAN": 0.61, "PBEsol": 0.61, "RPBE": 0.43}, "end_over_start_eV": {"r²SCAN": -0.47, "PBEsol": -0.48, "RPBE": -0.5}, "substitution_energy_eV": {"r²SCAN": 2.92, "PBEsol": 3.0, "RPBE": 2.69}, "binding_to_the_vacancy_eV": {"r²SCAN": -0.16, "PBEsol": -0.21, "RPBE": -0.21}, "activation_over_the_host's_own_atom_eV": {"r²SCAN": -0.39, "PBEsol": -0.39, "RPBE": -0.4}, "barrier_of_the_host's_own_atom_eV": {"r²SCAN": 1.16, "PBEsol": 1.21, "RPBE": 1.05}, "vacancy's_formation_energy_with_no_guest_eV": {"r²SCAN": 2.35, "PBEsol": 2.69, "RPBE": 1.91}, "log10_of_the_hop's_rate_per_s": {"100 °C": {"r²SCAN": 4.7, "PBEsol": 4.6, "RPBE": 7.0, "spread": 2.4}, "400 °C": {"r²SCAN": 8.6, "PBEsol": 8.6, "RPBE": 9.9, "spread": 1.3}}, "host_settled_by_eV": {"r²SCAN": 0.24}, "in_r²SCAN": {"with_no_vacancy": {"distance_from_the_site_Å": 0.5, "neighbours": {"N": {"count": 3, "shortest_Å": 2.11, "mean_Å": 2.16}, "Ti": {"count": 8, "shortest_Å": 2.64, "mean_Å": 2.96}}, "charge_e": -0.06, "volume_Å³": 19.4, "moment_μB": 0.0}, "at_the_start": {"neighbours": {"N": {"count": 4, "shortest_Å": 2.02, "mean_Å": 2.21}, "Ti": {"count": 7, "shortest_Å": 2.61, "mean_Å": 2.96}}, "charge_e": 0.09, "volume_Å³": 19.0, "moment_μB": 0.0, "cell's_moment_μB": 1.0}, "at_the_top": {"neighbours": {"N": {"count": 2, "shortest_Å": 1.91, "mean_Å": 1.92}, "Ti": {"count": 4, "shortest_Å": 2.62, "mean_Å": 2.97}}, "charge_e": 0.05, "volume_Å³": 21.2, "moment_μB": 0.0, "atoms_near": "N 0.45 1.62 0.90; N 0.20 -1.67 -0.95; Ti -1.73 -1.95 -0.23; Ti 0.08 1.03 2.68; N -1.32 -0.35 -2.68; N 3.03 -0.36 -0.26; Ti -0.86 2.98 0.48; N 0.59 -0.75 3.06; Ti -2.97 0.22 1.26; N 1.41 0.96 -2.87; Ti 0.61 -3.38 -0.22; N -1.27 2.85 -1.45; Ti 0.58 2.67 -2.13; Ti -0.12 -2.03 -2.82; Ti 2.01 2.59 1.23; Ti 2.95 1.04 -1.71; N -0.99 -3.29 0.97; N -1.94 0.47 2.98"}, "moving_most_across_the_top": "Ti, 3.8 Å from the guest", "at_the_end": {"neighbours": {"N": {"count": 3, "shortest_Å": 2.03, "mean_Å": 2.17}, "Ti": {"count": 8, "shortest_Å": 2.53, "mean_Å": 3.03}}, "charge_e": -0.02, "volume_Å³": 18.0, "moment_μB": 0.0}, "jump_Å": 2.47, "neighbours_left_behind": 7, "other_atoms_that_moved_over_1_Å": [], "band": [[0.0, 0.0], [0.5, 0.18], [1.0, 0.12], [1.3, 0.28], [1.4, 0.51], [1.6, 0.49], [2.4, 0.08], [2.4, -0.33], [2.5, -0.57]], "other_bands'_tops_eV": ["0.51"], "moved_with_spin": false, "rise_in_the_cell's_pressure_from_start_to_top_GPa": 0.47, "estimated_change_at_a_relaxed_volume_eV": {"barrier": -0.02}}}], "run_times": ["r²SCAN relaxations and elastic bands in our DFT code, for a hop into a vacancy, 4 runs (119 atoms): 20 to 43 s each on one H200.", "searches for lower electronic states, and single points in r²SCAN, PBEsol and RPBE, in our DFT code, 6 runs (119 to 120 atoms): 33 to 145 s each on one H200.", "a search for paths on the learned potential PET-MAD-S 1.6, 4 runs (119 atoms): 107 to 673 s each on 4 vCPUs (AMD EPYC).", "r²SCAN relaxations and elastic bands in our DFT code, for a hop into a vacancy, 4 runs (119 atoms): 501 to 854 s each on 16 vCPUs (Intel Xeon 6975P-C, Intel Xeon Platinum 8259CL, Intel Xeon Platinum 8488C).", "searches for lower electronic states, and single points in r²SCAN, PBEsol and RPBE, in our DFT code, 7 runs (119 to 120 atoms): 982 to 6,148 s each on 16 vCPUs (AMD EPYC 9755, Intel Xeon, Intel Xeon 6975P-C, Intel Xeon Platinum 8488C).", "r²SCAN relaxations in our DFT code, of a guest on the host's site, 4 runs (120 atoms): 121 to 472 s each on 8 vCPUs (AMD EPYC, Intel Xeon).", "searches for lower electronic states, and single points in r²SCAN, PBEsol and RPBE, in our DFT code, 2 runs (120 atoms): 35 to 50 s each on one H100.", "r²SCAN relaxation of an element's crystal in our DFT code, 2 runs (1 to 2 atoms): 9 to 12 s each on 8 vCPUs (AMD EPYC).", "PBEsol relaxation of an element's crystal in our DFT code, 2 runs (1 to 2 atoms): 8 to 9 s each on 8 vCPUs (AMD EPYC).", "RPBE relaxation of an element's crystal in our DFT code, 2 runs (1 to 2 atoms): 8 s each on 8 vCPUs (AMD EPYC)."]}